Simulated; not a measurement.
{"formula": "LaMn5Ge3", "space_group": "Cmcm", "property": "altermagnetism and spin splitting", "method": {"name": "r²SCAN", "program": "dft", "known_error": "Its classing of a given order agreed with a second analysis for all 137 antiferromagnets in our tests, so it is as sure as the calculated order and structure."}, "notes": ["These values belong to the calculated collinear order, which may well not be the real one, and another order would have others.", "The remaining notes are on the crystal's structure and ground state.", "A non-collinear magnetic order, of which none was calculated, may be lower.", "r²SCAN can give a metal moments that are too large, or that the real one lacks, and can choose the wrong order.", "r²SCAN's large moments on Mn made several metals' volumes over 5% too large in our tests."], "values": {"is_altermagnet": false, "largest_spin_moment_within_a_sphere_μB": 3.63, "best_other_order_less_best_altermagnet_meV_per_magnetic_atom": -4.7}, "structure": {"cell": {"a": 4.049, "b": 13.183, "c": 12.123}, "sites": [["La", "4c", 0, 0.1704, 0.25], ["Mn", "4a", 0, 0, 0], ["Mn", "8f", 0, 0.1929, 0.5519], ["Mn", "8f", 0, 0.4409, 0.1433], ["Ge", "4c", 0, 0.8715, 0.25], ["Ge", "8f", 0, 0.3807, 0.5583]], "relaxed_in": "r²SCAN", "starting_structure": "a calculated one from the Alexandria database"}, "ground_state": {"method": "r²SCAN", "program": "dft", "energy_above_hull_meV_per_atom": 39, "magnetic_order": "antiferromagnetic"}, "notes_on_the_results": {"notes": ["In the calculated order, spins are opposed in all of the Mn3–Mn3 pairs at 2.59 Å and in none of the Mn1–Mn2 pairs at 2.62 Å. An element's sites are numbered as they come in the structure. The real crystal's pattern can be another.", "It isn't an altermagnet, since a translation takes one spin's atoms to the other's, which makes the two spins' bands the same at every k-point. Of the orders that were searched, the best altermagnet lies 4.7 meV per Mn higher."]}}